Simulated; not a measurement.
{"material": "amorphous Al₀.₇Ti₀.₃O₁N₀.₄₃ on GaN", "family": "amorphous insulators on GaN and silicon carbide", "design": {"channel": "GaN", "host": "Al", "guest": "Ti", "share": 0.3, "nitrogen": 0.3}, "what": "one periodic stack of amorphous Al₀.₇Ti₀.₃O₁N₀.₄₃ and GaN(0001), with two interfaces", "formula": "Al37Ga120Ti16H18N145O59", "method": "Quenched from the melt with the learned potential PET-MAD, and partly relaxed in r²SCAN with the channel's inner planes held. The barriers use this stack's line-up, HSE06 edges for the channel, and dielectric-dependent PBE0 edges for the vibrating glass. The channel is two mirrored halves, whose backs are capped with hydrogen and face each other across a gap.", "check_against_measurements": {"summary": "Barriers for holes were compared with 18 photoemission values from three groups, mostly of simple oxides on GaN. A change of insulator within one group's values was 0.63 eV off, against 1.03 eV for predicting no change, but among the metal oxides alone it was hardly better than predicting no change. Barriers for electrons failed the same check (1.6 eV off, no better than no change), and oxynitrides, the interface's own dipole and the other properties are unchecked.", "properties": {"barrier for holes": {"bar": "missed, with an error in a change of 0.63 eV, where 0.5 was allowed and predicting no change gives 1.03", "least_change_taken_as_resolved": "0.65 eV"}}, "failed": {"barrier for electrons": "an error in a change of 1.63 eV, against a bar of 0.50 and 1.60 for predicting no change"}}, "known_limit": "Against 12 measured cases on GaN and SiC, ten of this method's conduction edges were within about 0.8 eV, as often high as low. MgO's was about 3 eV too low, and that of an oxide of Al and Ti 1.5 eV too high. So a change in the barrier for electrons between insulators was no better than predicting none.", "caveats": ["By our own rule, a cell is partly crystallised if its cations' strongest Bragg peak is over half a perfect crystal's. Glassy ones have 0.15 to 0.4 of it, and some lie between.", "The hybrid's gaps of these glasses can miss those of real films by about 2 eV either way. Silica's is 9.9 eV against a measured 8.9 (Afanas'ev and Stesmans, 2000), and MgO's barriers on GaN are 2.3 eV for holes and 0.1 for electrons, against a measured 1.2 and 2.8 (Supardan and colleagues, 2019)."], "why_null": "On GaN, this method put the conduction edge about 3 eV too low for MgO, and 1.5 eV too high for an oxide of Al and Ti, so it gives no barrier for electrons for insulators like those.", "against_photoemission": "This very pair wasn't compared. In the check's Al₀.₆₄Ti₀.₃₆O₁.₆₈ on GaN, the insulator's conduction edge over the channel's valence edge is 1.55 eV above one group's measured value, and the barrier for holes is 0.66 eV above one group's measured value. Nitrogen moves the valence edge, and this design may miss by another amount.", "quench_ps": 13.8, "partly_crystallised": false, "strongest_bragg_peak_of_the_cations": 0.16, "barriers_ev": {"electrons": null, "holes": 0.118}, "r2scan_gap_at_one_k_point_ev": 1.801, "largest_force_left_ev_angstrom": 0.068, "structure_from_learned_potential": {"lattice_angstrom": [[9.567, 5.524, 0.0], [-9.567, 5.524, 0.0], [0.0, 0.0, 46.196]], "sites_fractional": [["Ga", 0.9979, 0.5011, 0.6052], ["Ga", 0.1606, 0.8351, 0.6092], ["Ga", 0.0008, 0.0023, 0.6063], ["Ga", 0.169, 0.3391, 0.6059], ["Ga", 0.3324, 0.6722, 0.6074], ["Ga", 0.333, 0.1716, 0.607], ["Ga", 0.5026, 0.5044, 0.6059], ["Ga", 0.6603, 0.8342, 0.6086], ["Ga", 0.4973, 0.0028, 0.6073], ["Ga", 0.668, 0.337, 0.6081], ["Ga", 0.8299, 0.6675, 0.6072], ["Ga", 0.8327, 0.171, 0.6045], ["N", 0.1621, 0.6711, 0.5936], ["N", 0.3285, 0.0009, 0.5944], ["N", 0.1664, 0.1704, 0.5932], ["N", 0.3359, 0.505, 0.5927], ["N", 0.498, 0.8384, 0.5928], ["N", 0.5014, 0.3351, 0.5931], ["N", 0.6649, 0.6719, 0.5931], ["N", 0.8329, 0.0016, 0.5941], ["N", 0.6638, 0.1686, 0.5933], ["N", 0.8313, 0.4992, 0.5925], ["N", 0.9974, 0.8353, 0.5931], ["N", 0.0017, 0.3352, 0.5921], ["Ga", 0.1665, 0.6678, 0.5513], ["Ga", 0.3321, 0.9993, 0.5516], ["Ga", 0.1667, 0.1671, 0.5509], ["Ga", 0.3342, 0.5011, 0.5509], ["Ga", 0.4999, 0.8338, 0.5511], ["Ga", 0.5006, 0.3334, 0.551], ["Ga", 0.6668, 0.6678, 0.5511], ["Ga", 0.8328, 0.9991, 0.5513], ["Ga", 0.6654, 0.1668, 0.5509], ["Ga", 0.8328, 0.4996, 0.5508], ["Ga", 0.9999, 0.8331, 0.5512], ["Ga", 0.0006, 0.3336, 0.5502], ["N", 0.0, 0.5, 0.5373], ["N", 0.1667, 0.8333, 0.5373], ["N", 0.0, 0.0, 0.5373], ["N", 0.1667, 0.3333, 0.5373], ["N", 0.3333, 0.6667, 0.5373], ["N", 0.3333, 0.1667, 0.5373], ["N", 0.5, 0.5, 0.5373], ["N", 0.6667, 0.8333, 0.5373], ["N", 0.5, 0.0, 0.5373], ["N", 0.6667, 0.3333, 0.5373], ["N", 0.8333, 0.6667, 0.5373], ["N", 0.8333, 0.1667, 0.5373], ["Ga", 0.0, 0.5, 0.4949], ["Ga", 0.1667, 0.8333, 0.4949], ["Ga", 0.0, 0.0, 0.4949], ["Ga", 0.1667, 0.3333, 0.4949], ["Ga", 0.3333, 0.6667, 0.4949], ["Ga", 0.3333, 0.1667, 0.4949], ["Ga", 0.5, 0.5, 0.4949], ["Ga", 0.6667, 0.8333, 0.4949], ["Ga", 0.5, 0.0, 0.4949], ["Ga", 0.6667, 0.3333, 0.4949], ["Ga", 0.8333, 0.6667, 0.4949], ["Ga", 0.8333, 0.1667, 0.4949], ["N", 0.1667, 0.6667, 0.4811], ["N", 0.3333, 1.0, 0.4811], ["N", 0.1667, 0.1667, 0.4811], ["N", 0.3333, 0.5, 0.4811], ["N", 0.5, 0.8333, 0.4811], ["N", 0.5, 0.3333, 0.4811], ["N", 0.6667, 0.6667, 0.4811], ["N", 0.8333, 1.0, 0.4811], ["N", 0.6667, 0.1667, 0.4811], ["N", 0.8333, 0.5, 0.4811], ["N", 0.0, 0.8333, 0.4811], ["N", 1.0, 0.3333, 0.4811], ["Ga", 0.1667, 0.6667, 0.4387], ["Ga", 0.3333, 1.0, 0.4387], ["Ga", 0.1667, 0.1667, 0.4387], ["Ga", 0.3333, 0.5, 0.4387], ["Ga", 0.5, 0.8333, 0.4387], ["Ga", 0.5, 0.3333, 0.4387], ["Ga", 0.6667, 0.6667, 0.4387], ["Ga", 0.8333, 1.0, 0.4387], ["Ga", 0.6667, 0.1667, 0.4387], ["Ga", 0.8333, 0.5, 0.4387], ["Ga", 0.0, 0.8333, 0.4387], ["Ga", 1.0, 0.3333, 0.4387], ["N", 0.0, 0.5, 0.4248], ["N", 0.1667, 0.8333, 0.4248], ["N", 0.0, 0.0, 0.4248], ["N", 0.1667, 0.3333, 0.4248], ["N", 0.3333, 0.6667, 0.4248], ["N", 0.3333, 0.1667, 0.4248], ["N", 0.5, 0.5, 0.4248], ["N", 0.6667, 0.8333, 0.4248], ["N", 0.5, 0.0, 0.4248], ["N", 0.6667, 0.3333, 0.4248], ["N", 0.8333, 0.6667, 0.4248], ["N", 0.8333, 0.1667, 0.4248], ["Ga", 0.0, 0.5, 0.3825], ["Ga", 0.1667, 0.8333, 0.3825], ["Ga", 0.0, 0.0, 0.3825], ["Ga", 0.1667, 0.3333, 0.3825], ["Ga", 0.3333, 0.6667, 0.3825], ["Ga", 0.3333, 0.1667, 0.3825], ["Ga", 0.5, 0.5, 0.3825], ["Ga", 0.6667, 0.8333, 0.3825], ["Ga", 0.5, 0.0, 0.3825], ["Ga", 0.6667, 0.3333, 0.3825], ["Ga", 0.8333, 0.6667, 0.3825], ["Ga", 0.8333, 0.1667, 0.3825], ["N", 0.1667, 0.6667, 0.3686], ["N", 0.3333, 1.0, 0.3686], ["N", 0.1667, 0.1667, 0.3686], ["N", 0.3333, 0.5, 0.3686], ["N", 0.5, 0.8333, 0.3686], ["N", 0.5, 0.3333, 0.3686], ["N", 0.6667, 0.6667, 0.3686], ["N", 0.8333, 1.0, 0.3686], ["N", 0.6667, 0.1667, 0.3686], ["N", 0.8333, 0.5, 0.3686], ["N", 0.0, 0.8333, 0.3686], ["N", 1.0, 0.3333, 0.3686], ["H", 0.3333, 1.0, 0.3465], ["H", 0.1667, 0.1667, 0.3465], ["H", 0.3333, 0.5, 0.3465], ["H", 0.5, 0.8333, 0.3465], ["H", 0.6667, 0.6667, 0.3465], ["H", 0.6667, 0.1667, 0.3465], ["H", 0.8333, 0.5, 0.3465], ["H", 0.0, 0.8333, 0.3465], ["H", 1.0, 0.3333, 0.3465], ["Ga", 1.0, 0.4962, 0.0029], ["Ga", 0.1671, 0.8314, 0.0074], ["Ga", 0.0006, 0.9983, 0.9956], ["Ga", 0.1648, 0.332, 0.9986], ["Ga", 0.3381, 0.6724, 0.9983], ["Ga", 0.3363, 0.1636, 0.9977], ["Ga", 0.4968, 0.4964, 0.0003], ["Ga", 0.6675, 0.8345, 0.9982], ["Ga", 0.5051, 0.0019, 0.003], ["Ga", 0.6699, 0.334, 0.0003], ["Ga", 0.8279, 0.6633, 0.0003], ["Ga", 0.8355, 0.1634, 0.9984], ["N", 0.1696, 0.6654, 0.0141], ["N", 0.3338, 0.9985, 0.0145], ["N", 0.1682, 0.1642, 0.0119], ["N", 0.3328, 0.5024, 0.0127], ["N", 0.5031, 0.8333, 0.0147], ["N", 0.5014, 0.3329, 0.0139], ["N", 0.6641, 0.6657, 0.013], ["N", 0.8344, 0.9961, 0.0135], ["N", 0.6725, 0.17, 0.0146], ["N", 0.8338, 0.5025, 0.0144], ["N", 0.998, 0.8292, 0.0132], ["N", 0.0001, 0.3301, 0.015], ["Ga", 0.1678, 0.6652, 0.0571], ["Ga", 0.3351, 0.0022, 0.0572], ["Ga", 0.1663, 0.1659, 0.0547], ["Ga", 0.3327, 0.5, 0.0555], ["Ga", 0.501, 0.8327, 0.0564], ["Ga", 0.5001, 0.3333, 0.0559], ["Ga", 0.6659, 0.6669, 0.0559], ["Ga", 0.8334, 0.9996, 0.0553], ["Ga", 0.6692, 0.1682, 0.0564], ["Ga", 0.8328, 0.5001, 0.0566], ["Ga", 0.9978, 0.8337, 0.0565], ["Ga", 0.9998, 0.3313, 0.0564], ["N", 0.0, 0.5, 0.0701], ["N", 0.1667, 0.8333, 0.0701], ["N", 0.0, 0.0, 0.0701], ["N", 0.1667, 0.3333, 0.0701], ["N", 0.3333, 0.6667, 0.0701], ["N", 0.3333, 0.1667, 0.0701], ["N", 0.5, 0.5, 0.0701], ["N", 0.6667, 0.8333, 0.0701], ["N", 0.5, 0.0, 0.0701], ["N", 0.6667, 0.3333, 0.0701], ["N", 0.8333, 0.6667, 0.0701], ["N", 0.8333, 0.1667, 0.0701], ["Ga", 0.0, 0.5, 0.1124], ["Ga", 0.1667, 0.8333, 0.1124], ["Ga", 0.0, 0.0, 0.1124], ["Ga", 0.1667, 0.3333, 0.1124], ["Ga", 0.3333, 0.6667, 0.1124], ["Ga", 0.3333, 0.1667, 0.1124], ["Ga", 0.5, 0.5, 0.1124], ["Ga", 0.6667, 0.8333, 0.1124], ["Ga", 0.5, 0.0, 0.1124], ["Ga", 0.6667, 0.3333, 0.1124], ["Ga", 0.8333, 0.6667, 0.1124], ["Ga", 0.8333, 0.1667, 0.1124], ["N", 0.1667, 0.6667, 0.1263], ["N", 0.3333, 1.0, 0.1263], ["N", 0.1667, 0.1667, 0.1263], ["N", 0.3333, 0.5, 0.1263], ["N", 0.5, 0.8333, 0.1263], ["N", 0.5, 0.3333, 0.1263], ["N", 0.6667, 0.6667, 0.1263], ["N", 0.8333, 1.0, 0.1263], ["N", 0.6667, 0.1667, 0.1263], ["N", 0.8333, 0.5, 0.1263], ["N", 0.0, 0.8333, 0.1263], ["N", 1.0, 0.3333, 0.1263], ["Ga", 0.1667, 0.6667, 0.1687], ["Ga", 0.3333, 1.0, 0.1687], ["Ga", 0.1667, 0.1667, 0.1687], ["Ga", 0.3333, 0.5, 0.1687], ["Ga", 0.5, 0.8333, 0.1687], ["Ga", 0.5, 0.3333, 0.1687], ["Ga", 0.6667, 0.6667, 0.1687], ["Ga", 0.8333, 1.0, 0.1687], ["Ga", 0.6667, 0.1667, 0.1687], ["Ga", 0.8333, 0.5, 0.1687], ["Ga", 0.0, 0.8333, 0.1687], ["Ga", 1.0, 0.3333, 0.1687], ["N", 0.0, 0.5, 0.1825], ["N", 0.1667, 0.8333, 0.1825], ["N", 0.0, 0.0, 0.1825], ["N", 0.1667, 0.3333, 0.1825], ["N", 0.3333, 0.6667, 0.1825], ["N", 0.3333, 0.1667, 0.1825], ["N", 0.5, 0.5, 0.1825], ["N", 0.6667, 0.8333, 0.1825], ["N", 0.5, 0.0, 0.1825], ["N", 0.6667, 0.3333, 0.1825], ["N", 0.8333, 0.6667, 0.1825], ["N", 0.8333, 0.1667, 0.1825], ["Ga", 0.0, 0.5, 0.2249], ["Ga", 0.1667, 0.8333, 0.2249], ["Ga", 0.0, 0.0, 0.2249], ["Ga", 0.1667, 0.3333, 0.2249], ["Ga", 0.3333, 0.6667, 0.2249], ["Ga", 0.3333, 0.1667, 0.2249], ["Ga", 0.5, 0.5, 0.2249], ["Ga", 0.6667, 0.8333, 0.2249], ["Ga", 0.5, 0.0, 0.2249], ["Ga", 0.6667, 0.3333, 0.2249], ["Ga", 0.8333, 0.6667, 0.2249], ["Ga", 0.8333, 0.1667, 0.2249], ["N", 0.1667, 0.6667, 0.2387], ["N", 0.3333, 1.0, 0.2387], ["N", 0.1667, 0.1667, 0.2387], ["N", 0.3333, 0.5, 0.2387], ["N", 0.5, 0.8333, 0.2387], ["N", 0.5, 0.3333, 0.2387], ["N", 0.6667, 0.6667, 0.2387], ["N", 0.8333, 1.0, 0.2387], ["N", 0.6667, 0.1667, 0.2387], ["N", 0.8333, 0.5, 0.2387], ["N", 0.0, 0.8333, 0.2387], ["N", 1.0, 0.3333, 0.2387], ["H", 0.3333, 1.0, 0.2608], ["H", 0.1667, 0.1667, 0.2608], ["H", 0.3333, 0.5, 0.2608], ["H", 0.5, 0.8333, 0.2608], ["H", 0.6667, 0.6667, 0.2608], ["H", 0.6667, 0.1667, 0.2608], ["H", 0.8333, 0.5, 0.2608], ["H", 0.0, 0.8333, 0.2608], ["H", 1.0, 0.3333, 0.2608], ["Ti", 0.7992, 0.4034, 0.7668], ["N", 0.9707, 0.9513, 0.9567], ["O", 0.1707, 0.2631, 0.7908], ["Ti", 0.5438, 0.1847, 0.94], ["O", 0.8267, 0.4147, 0.808], ["N", 0.3803, 0.996, 0.7488], ["O", 0.5341, 0.3235, 0.9156], ["Al", 0.1615, 0.0274, 0.6645], ["N", 0.8567, 0.6848, 0.8106], ["Ti", 0.8837, 0.1793, 0.7242], ["O", 0.4202, 0.5289, 0.8006], ["Al", 0.3305, 0.6795, 0.8825], ["Al", 0.4865, 0.4048, 0.8899], ["O", 0.3154, 0.337, 0.9069], ["O", 0.3476, 0.2602, 0.7413], ["N", 0.6733, 0.3328, 0.6512], ["Al", 0.9639, 0.4022, 0.8838], ["N", 0.8624, 0.1561, 0.9583], ["O", 0.9279, 0.3489, 0.7543], ["Al", 0.7365, 0.0107, 0.7792], ["N", 0.4705, 0.8498, 0.7011], ["Al", 0.3633, 0.8346, 0.7316], ["Al", 0.2106, 0.3959, 0.7172], ["O", 0.138, 0.7603, 0.7831], ["O", 0.0057, 0.0212, 0.648], ["O", 0.1823, 0.6824, 0.7334], ["Al", 0.5698, 0.1088, 0.7594], ["N", 0.8173, 0.6463, 0.6463], ["Al", 0.9586, 0.7137, 0.7774], ["Ti", 0.644, 0.8984, 0.7163], ["O", 0.9397, 0.2375, 0.8146], ["O", 0.1958, 0.0236, 0.7004], ["Ti", 0.5095, 0.8659, 0.941], ["N", 0.3815, 0.1756, 0.9584], ["O", 0.1263, 0.5067, 0.7996], ["O", 0.4877, 0.7599, 0.906], ["Al", 0.1774, 0.5211, 0.6596], ["Ti", 0.0911, 0.1825, 0.8323], ["Al", 0.4272, 0.9863, 0.8798], ["Al", 0.279, 0.0807, 0.7332], ["Al", 0.638, 0.6475, 0.9415], ["O", 0.7924, 0.635, 0.9566], ["O", 0.656, 0.5264, 0.7022], ["N", 0.4122, 0.7465, 0.7638], ["Ti", 0.5327, 0.6779, 0.7724], ["Al", 0.6696, 0.5061, 0.6636], ["N", 0.052, 0.0849, 0.8727], ["Al", 0.8719, 0.5596, 0.8314], ["Al", 0.3423, 0.3565, 0.661], ["O", 0.6633, 0.7575, 0.737], ["Al", 0.9655, 0.7367, 0.6686], ["N", 0.1978, 0.3519, 0.8502], ["N", 0.7374, 0.829, 0.8563], ["O", 0.7904, 0.0205, 0.9037], ["N", 0.3206, 0.6833, 0.6471], ["O", 0.0697, 0.8408, 0.8691], ["Al", 0.8129, 0.8185, 0.8201], ["Ti", 0.7934, 0.6924, 0.7274], ["Al", 0.8426, 0.3316, 0.6623], ["O", 0.8257, 0.815, 0.9111], ["N", 0.6608, 0.8304, 0.7988], ["O", 0.5906, 0.2256, 0.8377], ["O", 0.6338, 0.2888, 0.7517], ["Ti", 0.4925, 0.1772, 0.6652], ["N", 0.8143, 0.0299, 0.6975], ["Al", 0.3742, 0.4855, 0.8383], ["N", 0.6542, 0.8233, 0.9554], ["Al", 0.0022, 0.0011, 0.7732], ["N", 0.5507, 0.0601, 0.9101], ["O", 0.1228, 0.8593, 0.6495], ["O", 0.5304, 0.0231, 0.9638], ["Al", 0.5947, 0.7153, 0.8827], ["O", 0.2036, 0.3759, 0.6464], ["Al", 0.4705, 0.8384, 0.6619], ["O", 0.3616, 0.9987, 0.8126], ["O", 0.9887, 0.4862, 0.9637], ["Al", 0.5292, 0.055, 0.8233], ["Al", 0.1554, 0.2711, 0.887], ["Al", 0.6974, 0.0906, 0.8847], ["O", 0.6976, 0.3454, 0.96], ["O", 0.5086, 0.4783, 0.6466], ["O", 0.2282, 0.1271, 0.8304], ["O", 0.1529, 0.5594, 0.889], ["O", 0.8726, 0.3307, 0.7001], ["O", 0.8749, 0.389, 0.9167], ["Al", 0.4223, 0.2188, 0.8356], ["Al", 0.2617, 0.943, 0.7818], ["O", 0.9132, 0.8262, 0.7582], ["Ti", 0.3685, 0.3569, 0.7773], ["O", 0.8354, 0.1805, 0.6455], ["O", 0.9887, 0.6803, 0.9236], ["O", 0.912, 0.0918, 0.7633], ["O", 0.2882, 0.8145, 0.8825], ["Al", 0.4926, 0.3942, 0.72], ["N", 0.9409, 0.543, 0.8643], ["N", 0.4462, 0.6584, 0.855], ["O", 0.2144, 0.4614, 0.7524], ["O", 0.0622, 0.2306, 0.7183], ["O", 0.444, 0.2886, 0.7989], ["O", 0.8221, 0.2424, 0.8642], ["O", 0.0331, 0.3003, 0.9043], ["O", 0.8984, 0.7883, 0.6988], ["O", 0.3551, 0.4059, 0.6977], ["O", 0.1509, 0.4914, 0.6968], ["Al", 0.3954, 0.3276, 0.9404], ["O", 0.4817, 0.0072, 0.649], ["O", 0.1613, 0.353, 0.9593], ["O", 0.4949, 0.4955, 0.9588], ["N", 0.6654, 0.1142, 0.7958], ["O", 0.1689, 0.0226, 0.766], ["O", 0.3608, 0.7375, 0.9601], ["O", 0.3542, 0.0916, 0.8697], ["O", 0.4927, 0.2459, 0.6992], ["Al", 0.8321, 0.9866, 0.9415], ["Ti", 0.0519, 0.3339, 0.7843], ["Al", 0.5851, 0.8306, 0.837], ["Al", 0.8741, 0.9434, 0.8829], ["Al", 0.7774, 0.2508, 0.8264], ["Ti", 0.011, 0.5287, 0.7167], ["O", 0.5147, 0.5048, 0.7525], ["N", 0.5614, 0.9708, 0.8542], ["Al", 0.172, 0.0176, 0.8619], ["Ti", 0.8263, 0.0108, 0.6591], ["O", 0.5878, 0.5799, 0.9041], ["Ti", 0.0737, 0.6935, 0.8859], ["Ti", 0.9933, 0.3262, 0.943], ["O", 0.0022, 0.4652, 0.6451], ["O", 0.9586, 0.9835, 0.8105], ["N", 0.3266, 0.1827, 0.6491], ["O", 0.4654, 0.3926, 0.8526], ["N", 0.8794, 0.5739, 0.7472], ["Al", 0.9315, 0.7953, 0.9368], ["N", 0.6507, 0.8701, 0.6486], ["Al", 0.8599, 0.4983, 0.9422], ["O", 0.9973, 0.6185, 0.6885], ["N", 0.6748, 0.0382, 0.7424], ["Ti", 0.2233, 0.6278, 0.7698]]}, "structure_after_r2scan": {"lattice_angstrom": [[9.567, 5.524, 0.0], [-9.567, 5.524, 0.0], [0.0, 0.0, 46.196]], "sites_fractional": [["Ga", 0.9974, 0.4998, 0.6059], ["Ga", 0.1596, 0.8339, 0.6096], ["Ga", 0.0006, 0.0017, 0.6068], ["Ga", 0.1686, 0.338, 0.6063], ["Ga", 0.3316, 0.6709, 0.6079], ["Ga", 0.3326, 0.1705, 0.6074], ["Ga", 0.5022, 0.5032, 0.6064], ["Ga", 0.6596, 0.8328, 0.6089], ["Ga", 0.4967, 0.001, 0.6076], ["Ga", 0.6675, 0.3355, 0.6084], ["Ga", 0.8298, 0.6663, 0.6079], ["Ga", 0.8323, 0.1698, 0.605], ["N", 0.1612, 0.6699, 0.5938], ["N", 0.3281, 0.9998, 0.5947], ["N", 0.1662, 0.1696, 0.5935], ["N", 0.3355, 0.5038, 0.593], ["N", 0.4973, 0.8372, 0.593], ["N", 0.501, 0.3342, 0.5933], ["N", 0.6645, 0.6704, 0.5934], ["N", 0.8326, 0.0008, 0.5942], ["N", 0.6633, 0.1672, 0.5936], ["N", 0.8311, 0.498, 0.5928], ["N", 0.9971, 0.8348, 0.5935], ["N", 0.0014, 0.3341, 0.5924], ["Ga", 0.1661, 0.6678, 0.5515], ["Ga", 0.3321, 0.9993, 0.5518], ["Ga", 0.1667, 0.1671, 0.5511], ["Ga", 0.3343, 0.5011, 0.5511], ["Ga", 0.4998, 0.8338, 0.5513], ["Ga", 0.5006, 0.3335, 0.5512], ["Ga", 0.6665, 0.6675, 0.5514], ["Ga", 0.833, 0.9992, 0.5514], ["Ga", 0.6655, 0.1668, 0.5512], ["Ga", 0.8328, 0.4995, 0.5511], ["Ga", 0.9998, 0.833, 0.5514], ["Ga", 0.0007, 0.3337, 0.5505], ["N", 0.0, 0.5, 0.5373], ["N", 0.1667, 0.8333, 0.5373], ["N", 0.0, 0.0, 0.5373], ["N", 0.1667, 0.3333, 0.5373], ["N", 0.3333, 0.6667, 0.5373], ["N", 0.3333, 0.1667, 0.5373], ["N", 0.5, 0.5, 0.5373], ["N", 0.6667, 0.8333, 0.5373], ["N", 0.5, 0.0, 0.5373], ["N", 0.6667, 0.3333, 0.5373], ["N", 0.8333, 0.6667, 0.5373], ["N", 0.8333, 0.1667, 0.5373], ["Ga", 0.0, 0.5, 0.4949], ["Ga", 0.1667, 0.8333, 0.4949], ["Ga", 0.0, 0.0, 0.4949], ["Ga", 0.1667, 0.3333, 0.4949], ["Ga", 0.3333, 0.6667, 0.4949], ["Ga", 0.3333, 0.1667, 0.4949], ["Ga", 0.5, 0.5, 0.4949], ["Ga", 0.6667, 0.8333, 0.4949], ["Ga", 0.5, 0.0, 0.4949], ["Ga", 0.6667, 0.3333, 0.4949], ["Ga", 0.8333, 0.6667, 0.4949], ["Ga", 0.8333, 0.1667, 0.4949], ["N", 0.1667, 0.6667, 0.4811], ["N", 0.3333, 1.0, 0.4811], ["N", 0.1667, 0.1667, 0.4811], ["N", 0.3333, 0.5, 0.4811], ["N", 0.5, 0.8333, 0.4811], ["N", 0.5, 0.3333, 0.4811], ["N", 0.6667, 0.6667, 0.4811], ["N", 0.8333, 1.0, 0.4811], ["N", 0.6667, 0.1667, 0.4811], ["N", 0.8333, 0.5, 0.4811], ["N", 0.0, 0.8333, 0.4811], ["N", 1.0, 0.3333, 0.4811], ["Ga", 0.1667, 0.6667, 0.4387], ["Ga", 0.3333, 1.0, 0.4387], ["Ga", 0.1667, 0.1667, 0.4387], ["Ga", 0.3333, 0.5, 0.4387], ["Ga", 0.5, 0.8333, 0.4387], ["Ga", 0.5, 0.3333, 0.4387], ["Ga", 0.6667, 0.6667, 0.4387], ["Ga", 0.8333, 1.0, 0.4387], ["Ga", 0.6667, 0.1667, 0.4387], ["Ga", 0.8333, 0.5, 0.4387], ["Ga", 0.0, 0.8333, 0.4387], ["Ga", 1.0, 0.3333, 0.4387], ["N", 0.0, 0.5, 0.4248], ["N", 0.1667, 0.8333, 0.4248], ["N", 0.0, 0.0, 0.4248], ["N", 0.1667, 0.3333, 0.4248], ["N", 0.3333, 0.6667, 0.4248], ["N", 0.3333, 0.1667, 0.4248], ["N", 0.5, 0.5, 0.4248], ["N", 0.6667, 0.8333, 0.4248], ["N", 0.5, 0.0, 0.4248], ["N", 0.6667, 0.3333, 0.4248], ["N", 0.8333, 0.6667, 0.4248], ["N", 0.8333, 0.1667, 0.4248], ["Ga", 0.0, 0.5, 0.3825], ["Ga", 0.1667, 0.8333, 0.3825], ["Ga", 0.0, 0.0, 0.3825], ["Ga", 0.1667, 0.3333, 0.3825], ["Ga", 0.3333, 0.6667, 0.3825], ["Ga", 0.3333, 0.1667, 0.3825], ["Ga", 0.5, 0.5, 0.3825], ["Ga", 0.6667, 0.8333, 0.3825], ["Ga", 0.5, 0.0, 0.3825], ["Ga", 0.6667, 0.3333, 0.3825], ["Ga", 0.8333, 0.6667, 0.3825], ["Ga", 0.8333, 0.1667, 0.3825], ["N", 0.1667, 0.6667, 0.3686], ["N", 0.3333, 1.0, 0.3686], ["N", 0.1667, 0.1667, 0.3686], ["N", 0.3333, 0.5, 0.3686], ["N", 0.5, 0.8333, 0.3686], ["N", 0.5, 0.3333, 0.3686], ["N", 0.6667, 0.6667, 0.3686], ["N", 0.8333, 1.0, 0.3686], ["N", 0.6667, 0.1667, 0.3686], ["N", 0.8333, 0.5, 0.3686], ["N", 0.0, 0.8333, 0.3686], ["N", 1.0, 0.3333, 0.3686], ["H", 0.3333, 1.0, 0.3465], ["H", 0.1667, 0.1667, 0.3465], ["H", 0.3333, 0.5, 0.3465], ["H", 0.5, 0.8333, 0.3465], ["H", 0.6667, 0.6667, 0.3465], ["H", 0.6667, 0.1667, 0.3465], ["H", 0.8333, 0.5, 0.3465], ["H", 0.0, 0.8333, 0.3465], ["H", 1.0, 0.3333, 0.3465], ["Ga", 0.0009, 0.4954, 0.0029], ["Ga", 0.1682, 0.8312, 0.0072], ["Ga", 0.0016, 0.9975, 0.9954], ["Ga", 0.1667, 0.3324, 0.9989], ["Ga", 0.3388, 0.6725, 0.9985], ["Ga", 0.338, 0.1632, 0.9977], ["Ga", 0.4982, 0.4963, 0.0001], ["Ga", 0.6679, 0.8339, 0.9984], ["Ga", 0.5061, 0.0017, 0.003], ["Ga", 0.671, 0.3337, 0.0004], ["Ga", 0.8283, 0.6628, 0.0002], ["Ga", 0.8369, 0.1631, 0.9986], ["N", 0.1701, 0.6649, 0.0141], ["N", 0.3351, 0.998, 0.0147], ["N", 0.1695, 0.1639, 0.0118], ["N", 0.3346, 0.503, 0.0127], ["N", 0.5038, 0.8333, 0.0148], ["N", 0.5029, 0.3332, 0.014], ["N", 0.6648, 0.6652, 0.0132], ["N", 0.8356, 0.9957, 0.0135], ["N", 0.6736, 0.1699, 0.0147], ["N", 0.8351, 0.5022, 0.0144], ["N", 0.9988, 0.8286, 0.0132], ["N", 0.0014, 0.3298, 0.0151], ["Ga", 0.1677, 0.6651, 0.057], ["Ga", 0.3351, 0.0021, 0.0571], ["Ga", 0.1665, 0.166, 0.0546], ["Ga", 0.333, 0.5001, 0.0554], ["Ga", 0.5011, 0.8329, 0.0563], ["Ga", 0.5004, 0.3334, 0.0559], ["Ga", 0.6658, 0.6669, 0.0558], ["Ga", 0.8335, 0.9996, 0.0552], ["Ga", 0.6693, 0.1681, 0.0563], ["Ga", 0.8328, 0.5001, 0.0564], ["Ga", 0.9978, 0.8335, 0.0563], ["Ga", 0.9998, 0.3312, 0.0564], ["N", 0.0, 0.5, 0.0701], ["N", 0.1667, 0.8333, 0.0701], ["N", 0.0, 0.0, 0.0701], ["N", 0.1667, 0.3333, 0.0701], ["N", 0.3333, 0.6667, 0.0701], ["N", 0.3333, 0.1667, 0.0701], ["N", 0.5, 0.5, 0.0701], ["N", 0.6667, 0.8333, 0.0701], ["N", 0.5, 0.0, 0.0701], ["N", 0.6667, 0.3333, 0.0701], ["N", 0.8333, 0.6667, 0.0701], ["N", 0.8333, 0.1667, 0.0701], ["Ga", 0.0, 0.5, 0.1124], ["Ga", 0.1667, 0.8333, 0.1124], ["Ga", 0.0, 0.0, 0.1124], ["Ga", 0.1667, 0.3333, 0.1124], ["Ga", 0.3333, 0.6667, 0.1124], ["Ga", 0.3333, 0.1667, 0.1124], ["Ga", 0.5, 0.5, 0.1124], ["Ga", 0.6667, 0.8333, 0.1124], ["Ga", 0.5, 0.0, 0.1124], ["Ga", 0.6667, 0.3333, 0.1124], ["Ga", 0.8333, 0.6667, 0.1124], ["Ga", 0.8333, 0.1667, 0.1124], ["N", 0.1667, 0.6667, 0.1263], ["N", 0.3333, 1.0, 0.1263], ["N", 0.1667, 0.1667, 0.1263], ["N", 0.3333, 0.5, 0.1263], ["N", 0.5, 0.8333, 0.1263], ["N", 0.5, 0.3333, 0.1263], ["N", 0.6667, 0.6667, 0.1263], ["N", 0.8333, 1.0, 0.1263], ["N", 0.6667, 0.1667, 0.1263], ["N", 0.8333, 0.5, 0.1263], ["N", 0.0, 0.8333, 0.1263], ["N", 1.0, 0.3333, 0.1263], ["Ga", 0.1667, 0.6667, 0.1687], ["Ga", 0.3333, 1.0, 0.1687], ["Ga", 0.1667, 0.1667, 0.1687], ["Ga", 0.3333, 0.5, 0.1687], ["Ga", 0.5, 0.8333, 0.1687], ["Ga", 0.5, 0.3333, 0.1687], ["Ga", 0.6667, 0.6667, 0.1687], ["Ga", 0.8333, 1.0, 0.1687], ["Ga", 0.6667, 0.1667, 0.1687], ["Ga", 0.8333, 0.5, 0.1687], ["Ga", 0.0, 0.8333, 0.1687], ["Ga", 1.0, 0.3333, 0.1687], ["N", 0.0, 0.5, 0.1825], ["N", 0.1667, 0.8333, 0.1825], ["N", 0.0, 0.0, 0.1825], ["N", 0.1667, 0.3333, 0.1825], ["N", 0.3333, 0.6667, 0.1825], ["N", 0.3333, 0.1667, 0.1825], ["N", 0.5, 0.5, 0.1825], ["N", 0.6667, 0.8333, 0.1825], ["N", 0.5, 0.0, 0.1825], ["N", 0.6667, 0.3333, 0.1825], ["N", 0.8333, 0.6667, 0.1825], ["N", 0.8333, 0.1667, 0.1825], ["Ga", 0.0, 0.5, 0.2249], ["Ga", 0.1667, 0.8333, 0.2249], ["Ga", 0.0, 0.0, 0.2249], ["Ga", 0.1667, 0.3333, 0.2249], ["Ga", 0.3333, 0.6667, 0.2249], ["Ga", 0.3333, 0.1667, 0.2249], ["Ga", 0.5, 0.5, 0.2249], ["Ga", 0.6667, 0.8333, 0.2249], ["Ga", 0.5, 0.0, 0.2249], ["Ga", 0.6667, 0.3333, 0.2249], ["Ga", 0.8333, 0.6667, 0.2249], ["Ga", 0.8333, 0.1667, 0.2249], ["N", 0.1667, 0.6667, 0.2387], ["N", 0.3333, 1.0, 0.2387], ["N", 0.1667, 0.1667, 0.2387], ["N", 0.3333, 0.5, 0.2387], ["N", 0.5, 0.8333, 0.2387], ["N", 0.5, 0.3333, 0.2387], ["N", 0.6667, 0.6667, 0.2387], ["N", 0.8333, 1.0, 0.2387], ["N", 0.6667, 0.1667, 0.2387], ["N", 0.8333, 0.5, 0.2387], ["N", 0.0, 0.8333, 0.2387], ["N", 1.0, 0.3333, 0.2387], ["H", 0.3333, 1.0, 0.2608], ["H", 0.1667, 0.1667, 0.2608], ["H", 0.3333, 0.5, 0.2608], ["H", 0.5, 0.8333, 0.2608], ["H", 0.6667, 0.6667, 0.2608], ["H", 0.6667, 0.1667, 0.2608], ["H", 0.8333, 0.5, 0.2608], ["H", 0.0, 0.8333, 0.2608], ["H", 1.0, 0.3333, 0.2608], ["Ti", 0.7976, 0.3939, 0.7678], ["N", 0.9721, 0.9496, 0.9565], ["O", 0.1714, 0.2545, 0.7916], ["Ti", 0.548, 0.1808, 0.9401], ["O", 0.829, 0.4053, 0.8088], ["N", 0.379, 0.987, 0.7493], ["O", 0.5366, 0.3178, 0.9158], ["Al", 0.1615, 0.0257, 0.6653], ["N", 0.8526, 0.672, 0.8109], ["Ti", 0.8827, 0.1725, 0.7249], ["O", 0.4185, 0.5199, 0.8012], ["Al", 0.3304, 0.6718, 0.8836], ["Al", 0.4881, 0.3984, 0.89], ["O", 0.3171, 0.3298, 0.9073], ["O", 0.3489, 0.2516, 0.7422], ["N", 0.6723, 0.3303, 0.6515], ["Al", 0.9645, 0.3951, 0.8841], ["N", 0.8639, 0.1542, 0.9585], ["O", 0.926, 0.3396, 0.7551], ["Al", 0.7371, 0.0005, 0.7799], ["N", 0.4691, 0.8426, 0.7017], ["Al", 0.361, 0.8254, 0.7323], ["Al", 0.2084, 0.3896, 0.7178], ["O", 0.1356, 0.7501, 0.7837], ["O", 0.0059, 0.0205, 0.6484], ["O", 0.18, 0.6733, 0.734], ["Al", 0.5691, 0.0991, 0.7605], ["N", 0.8173, 0.6441, 0.647], ["Al", 0.9565, 0.704, 0.7779], ["Ti", 0.6418, 0.8905, 0.717], ["O", 0.9402, 0.2259, 0.815], ["O", 0.1944, 0.0195, 0.7011], ["Ti", 0.5097, 0.8634, 0.941], ["N", 0.3852, 0.1726, 0.9588], ["O", 0.1259, 0.4976, 0.8004], ["O", 0.4882, 0.7511, 0.907], ["Al", 0.1763, 0.5175, 0.6602], ["Ti", 0.0912, 0.1743, 0.8327], ["Al", 0.4274, 0.9785, 0.8804], ["Al", 0.2775, 0.072, 0.7341], ["Al", 0.6408, 0.6481, 0.941], ["O", 0.7933, 0.6348, 0.9577], ["O", 0.6545, 0.5188, 0.7028], ["N", 0.4102, 0.7374, 0.7645], ["Ti", 0.5309, 0.6682, 0.7732], ["Al", 0.6694, 0.503, 0.6642], ["N", 0.0521, 0.0753, 0.8737], ["Al", 0.8727, 0.551, 0.832], ["Al", 0.3425, 0.3548, 0.6617], ["O", 0.6612, 0.7489, 0.7375], ["Al", 0.9648, 0.7343, 0.6696], ["N", 0.1962, 0.3419, 0.8509], ["N", 0.7363, 0.8197, 0.8568], ["O", 0.7919, 0.0139, 0.904], ["N", 0.3193, 0.6803, 0.6475], ["O", 0.0717, 0.8325, 0.8693], ["Al", 0.8112, 0.8074, 0.8205], ["Ti", 0.7916, 0.6858, 0.7278], ["Al", 0.8424, 0.3286, 0.663], ["O", 0.8204, 0.804, 0.9119], ["N", 0.6594, 0.8198, 0.7993], ["O", 0.5902, 0.2164, 0.8381], ["O", 0.6328, 0.2788, 0.7529], ["Ti", 0.4929, 0.1737, 0.6656], ["N", 0.8099, 0.0236, 0.6978], ["Al", 0.3726, 0.4769, 0.839], ["N", 0.6548, 0.8225, 0.956], ["Al", 0.0008, 0.9907, 0.7737], ["N", 0.5528, 0.0539, 0.9106], ["O", 0.1219, 0.8577, 0.65], ["O", 0.5333, 0.022, 0.964], ["Al", 0.5937, 0.707, 0.883], ["O", 0.2039, 0.3736, 0.6468], ["Al", 0.4698, 0.8346, 0.6625], ["O", 0.361, 0.9861, 0.813], ["O", 0.9897, 0.4818, 0.9637], ["Al", 0.5288, 0.0458, 0.8239], ["Al", 0.155, 0.2611, 0.8878], ["Al", 0.6987, 0.0831, 0.8849], ["O", 0.7004, 0.3435, 0.9603], ["O", 0.5086, 0.4763, 0.6471], ["O", 0.2291, 0.1191, 0.831], ["O", 0.1519, 0.552, 0.8898], ["O", 0.871, 0.3247, 0.7007], ["O", 0.8745, 0.3816, 0.9169], ["Al", 0.4236, 0.212, 0.8364], ["Al", 0.2603, 0.9326, 0.7825], ["O", 0.9109, 0.8159, 0.7587], ["Ti", 0.368, 0.3479, 0.7781], ["O", 0.8338, 0.1777, 0.6459], ["O", 0.9871, 0.6736, 0.9242], ["O", 0.912, 0.0819, 0.7635], ["O", 0.2895, 0.8074, 0.8846], ["Al", 0.4915, 0.3872, 0.7208], ["N", 0.9406, 0.5357, 0.8652], ["N", 0.444, 0.6501, 0.8558], ["O", 0.2131, 0.4524, 0.7532], ["O", 0.0609, 0.2242, 0.7187], ["O", 0.4447, 0.2805, 0.7996], ["O", 0.8232, 0.2352, 0.8646], ["O", 0.0333, 0.2927, 0.9047], ["O", 0.8946, 0.7854, 0.6993], ["O", 0.3537, 0.3987, 0.6986], ["O", 0.15, 0.4853, 0.6973], ["Al", 0.4002, 0.3244, 0.9405], ["O", 0.4813, 0.0043, 0.6493], ["O", 0.1633, 0.3516, 0.9597], ["O", 0.4988, 0.4936, 0.9588], ["N", 0.6657, 0.1035, 0.7966], ["O", 0.1677, 0.013, 0.7668], ["O", 0.3604, 0.7377, 0.9605], ["O", 0.3551, 0.0842, 0.8704], ["O", 0.4946, 0.2389, 0.6998], ["Al", 0.8324, 0.9846, 0.9419], ["Ti", 0.0524, 0.3258, 0.7847], ["Al", 0.5839, 0.8215, 0.8376], ["Al", 0.8726, 0.9336, 0.8833], ["Al", 0.7778, 0.2406, 0.8267], ["Ti", 0.0083, 0.5219, 0.7172], ["O", 0.5141, 0.4966, 0.7533], ["N", 0.5617, 0.9625, 0.8551], ["Al", 0.1732, 0.0101, 0.8624], ["Ti", 0.8252, 0.0082, 0.6596], ["O", 0.5871, 0.5723, 0.9043], ["Ti", 0.0743, 0.6864, 0.8864], ["Ti", 0.9961, 0.3228, 0.943], ["O", 0.0013, 0.4624, 0.6457], ["O", 0.957, 0.9722, 0.8109], ["N", 0.3274, 0.1808, 0.6496], ["O", 0.4657, 0.3855, 0.8529], ["N", 0.879, 0.5648, 0.7476], ["Al", 0.9318, 0.7909, 0.9372], ["N", 0.6496, 0.8679, 0.6488], ["Al", 0.8618, 0.493, 0.942], ["O", 0.9953, 0.615, 0.6894], ["N", 0.6743, 0.029, 0.7432], ["Ti", 0.2212, 0.6202, 0.7704]]}, "definitions": "The barrier for holes is the channel's valence edge less the insulator's, and that for electrons is the insulator's conduction edge less the channel's. By our own rule, the glass's valence edge passes over one filled level for every 20 anions, which in oxides usually puts it 0.2 to 0.7 eV under the highest, and with nitrogen can put it further. Its conduction edge passes over up to as many empty levels that are spread over fewer than ten atoms.", "run_times": ["r²SCAN and HSE06 on the channel's crystal (4 atoms): 11 s on 16 vCPUs (Intel Xeon).", "melt, quench and vibrations of the glass with PET-MAD, 6 runs (122 atoms): 1,726 to 3,180 s each on 4 vCPUs (AMD EPYC).", "r²SCAN relaxation of the glass in the DFT code, 6 runs (122 atoms): 132 to 579 s each on 16 vCPUs (AMD EPYC, Intel Xeon).", "levels of the glass in the DFT code, once with HSE06 and twice with dielectric-dependent PBE0, 6 runs (122 atoms): 209 to 655 s each on 16 vCPUs (AMD EPYC, Intel Xeon).", "melt and quench of the insulator on the channel with PET-MAD, 10 runs (305 atoms): 1,195 to 13,867 s each on 16 vCPUs (AMD EPYC, Intel Xeon).", "r²SCAN relaxation of the stack in the DFT code, 10 runs (395 atoms): 395 to 746 s each on 16 vCPUs (AMD EPYC, Intel Xeon)."]}